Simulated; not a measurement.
{"formula": "GaTaF6", "space_group": "Fm-3m", "property": "Seebeck coefficient against doping and temperature", "of": {"carriers": "holes"}, "method": {"name": "Boltzmann equation at a constant relaxation time, on HSE06's bands with spin–orbit coupling, as our own script fitted them to its levels and r²SCAN's", "program": "The DFT code and BoltzTraP2 26.3.1", "known_error": "In our only tests with gaps over 1 eV in r²SCAN, on three oxides and TiCoSb, whose gaps reach 2.2 eV, it fell short of all 14 measured coefficients, typically by a third."}, "notes": ["BoltzTraP2 interpolated the bands from 28 k-points that symmetry leaves distinct, and misses further points near the edges by about 1 meV.", "Each mass is that of one parabolic band with as many holes and the same conductivity or Seebeck coefficient.", "While one sign of carrier conducts, the coefficient depends on how the relaxation time changes with energy, and not on its length. The second set of values has scattering in proportion to the density of states, which in doped crystals missed measurements by more, nearly always falling short, and sometimes had the wrong sign.", "The highest power factor is sought among the dopings of 10¹⁷ to 10²¹ per cm³ that give the coefficient the carriers' own sign, and leave the Fermi level within 0.5 eV of the gap.", "Doping only moves the Fermi level in the static crystal's bands, which is crude at 10²¹ per cm³. Phonon drag and polarons are left out, and whether the crystal can be so doped or so heated isn't calculated.", "The remaining notes are on the crystal's structure and ground state.", "The gap of a halide in r²SCAN is typically 25 to 35% too narrow, by our tests.", "With spin–orbit coupling a gap in r²SCAN is usually too narrow, so it needn't be nearer the real one than the gap without."], "structure": {"cell": {"a": 9.056}, "sites": [["Ga", "4a", 0, 0, 0], ["Ta", "4b", 0.5, 0.5, 0.5], ["F", "24e", 0.2894, 0, 0]], "relaxed_in": "r²SCAN", "starting_structure": "a calculated one, made by putting other elements into a structure from the Materials Project or the Crystallography Open Database and relaxing it with the learned potential PET-OMat"}, "values": {"net_doping_per_cm3": [1e+18, 1e+19, 1e+20, 1e+21], "seebeck_coefficient_microvolt_per_K": {"300 K": [628, 430, 238, 87], "600 K": [719, 521, 324, 140], "900 K": [757, 559, 361, 166]}, "seebeck_coefficient_with_scattering_by_density_of_states_microvolt_per_K": {"300 K": [565, 368, 179, 33], "600 K": [656, 458, 263, 87], "900 K": [709, 510, 313, 126]}, "conductivity_over_relaxation_time_1e18_per_ohm_m_s": {"300 K": [0.022, 0.22, 2.2, 18], "600 K": [0.018, 0.18, 1.7, 15], "900 K": [0.014, 0.14, 1.4, 12]}, "fermi_level_below_the_valence_band_top_eV": {"300 K": [-0.12, -0.06, 0.0, 0.11], "600 K": [-0.31, -0.19, -0.07, 0.08], "900 K": [-0.52, -0.35, -0.17, 0.04]}, "conductivity_mass_in_electron_masses": {"300 K": [1.3, 1.3, 1.3, 1.6], "600 K": [1.6, 1.6, 1.6, 1.9], "900 K": [2.1, 2.1, 2.1, 2.4]}, "seebeck_mass_in_electron_masses": {"300 K": [2.8, 2.8, 2.9, 3.1], "600 K": [2.9, 2.9, 2.9, 2.8], "900 K": [2.6, 2.6, 2.6, 2.4]}, "highest_power_factor_over_relaxation_time_1e10_W_per_m_K2_s": {"300 K": 15, "600 K": 30, "900 K": 33}, "doping_at_that_power_factor_per_cm3": {"300 K": 4e+20, "600 K": 7e+20, "900 K": 8e+20}, "seebeck_coefficient_at_that_power_factor_microvolt_per_K": {"300 K": 140, "600 K": 172, "900 K": 188}, "gap_of_these_bands_eV": 5.23}, "ground_state": {"method": "r²SCAN", "program": "dft", "energy_above_hull_meV_per_atom": 50, "magnetic_order": "none"}, "notes_on_the_results": {"notes": ["The bands are r²SCAN's, corrected by a fit to HSE06's own levels at 32 k-points. Near the edges the fit misses a point that is left out of it by about 1 meV, on average.", "The bands have a gap of 5.23 eV, against a gap of 4.41 eV in r²SCAN with spin–orbit coupling.", "Within 0.3 eV of their top, the valence bands have maxima at L (4 valleys). Valleys with a barrier of under 15 meV between them count as one."]}, "run_times": {"this_property": ["r²SCAN+SOC single point with band energies, 2 runs (8 atoms, 4×4×4 k-mesh): 10 s (bands at 4 k-points) and 15 s (bands at 16 k-points) on 4 vCPUs (AMD EPYC).", "r²SCAN+SOC single point with band energies (8 atoms, 4×4×4 k-mesh, bands at 36 k-points): 10 s on 16 vCPUs (AMD EPYC).", "Gaussian-process model of a hybrid's correction to the bands, 3 runs: 1 s each on 4 vCPUs (AMD EPYC), summing to 3 s.", "HSE06+SOC single point with band energies (8 atoms, 3×3×3 k-mesh, bands at 28 k-points, light settings): 63 s on 16 vCPUs (AMD EPYC).", "BoltzTraP2, band interpolation and Boltzmann transport (8 atoms, 4 bands, 28 irreducible k-points): 6 s on 4 vCPUs (AMD EPYC).", "BoltzTraP2, band interpolation and search for valleys (8 atoms, 4 bands, 28 irreducible k-points): 3 s on 4 vCPUs (AMD EPYC).", "Together these used 22 vCPU-minutes."]}}